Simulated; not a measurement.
{"formula": "Ca5CoO6", "space_group": "C2/m", "property": "surface energy and band edges", "of": {"face": "(1 0 -1)", "termination": "Ca5CoO6, with Ca5CoO6 at 2.35 Å beneath it as cut"}, "method": {"name": "r²SCAN+U (U = 2.3 eV on Co) on a slab, with HSE06 for the band edges that are marked so", "program": "dft", "known_error": "Magnets with a gap are untested, and on ten faces of other crystals ionisation energies were on average 0.8 eV too low in r²SCAN and 0.4 eV off in HSE06, and up to 1.7 and 1.1 too low. No slab in those tests had a U."}, "notes": ["The slab was started in the crystal's magnetic order, and no other was tried at the face.", "The band edges are the crystal's own, and leave out the face's states in the gap.", "The moments are sizes, for each element's outermost atoms, however deep those lie. Each is within a sphere whose radius is about 0.4 of its atom's shortest bond, so a change in that bond at the face changes the value by that alone.", "The cut breaks 15.0 Ca–O (2.34 to 2.43 Å) and 3.0 Co–O (2.27 Å) bonds per nm², for the two new faces together.", "The slab is bare and stoichiometric. A learned potential (PET-OMat) chose its cut and starting positions, from which r²SCAN+U relaxed it, with its middle held. A reconstruction may have been missed.", "The remaining notes are on the crystal's structure and ground state.", "In our tests on oxides, the gap in r²SCAN with a U missed measured ones by 0.5 eV on average, and was about as often too wide as too narrow.", "r²SCAN+U can choose the wrong magnetic order, or give one to a crystal that really has none."], "caution": "Some of these results are doubtful; see the notes after them.", "values": {"surface_energy_J_per_m2": 0.77, "ionisation_energy_eV": 4.15, "electron_affinity_eV": 0.94, "ionisation_energy_hse06_eV": 4.6, "electron_affinity_hse06_eV": 0.34, "gap_at_face_eV": 3.1, "filled_surface_states_above_valence_top_eV": 0.11, "tensile_surface_stress_averaged_over_directions_N_per_m": 2.0, "outer_atoms_move_out_from_slab_middle_A": {"O": -0.05, "Ca": 0.01, "Co": -0.24}, "moment_within_spheres_of_topmost_atoms_μB": {"Co": 2.58}, "their_moment_within_spheres_in_the_crystal_μB": {"Co": 2.67}}, "structure": {"cell": {"a": 5.76, "b": 10.001, "c": 5.757, "beta": 109.44}, "sites": [["Ca", "2a", 0, 0, 0], ["Ca", "4g", 0, 0.3361, 0], ["Ca", "4h", 0, 0.1675, 0.5], ["Co", "2d", 0, 0.5, 0.5], ["O", "4i", 0.2593, 0, 0.7417], ["O", "8j", 0.2434, 0.3385, 0.7457]], "relaxed_in": "r²SCAN+U (U = 2.3 eV on Co)", "starting_structure": "a calculated one from the Alexandria database", "slab": {"atoms": 96, "thickness_A": 18.8, "surface_cell": {"a": 6.65, "b": 10.0, "gamma": 90.0}}}, "ground_state": {"method": "r²SCAN+U", "program": "dft", "energy_above_hull_meV_per_atom": 39, "magnetic_order": "ferromagnetic", "kind_of_order_is_decided_in_this_method": false}, "notes_on_the_results": {"notes": ["In HSE06 the crystal and the slab may have their open shells in different states, so its band edges are less sure.", "In the slab's middle, the orbitals that have a U started from the crystal's own filling. Near its faces they went on from a thinner slab's, which had started from that too. The free atoms were slightly shaken. Some or all of the outer Co ions ended in another filling than the crystal's. The outer ions' other fillings weren't searched, and one may lie lower.", "The remaining notes are on the crystal's structure and ground state.", "The magnetic order is undecided, since the lowest states are too close to rank with confidence.", "The gap depends on the order: in r²SCAN+U and on the same k-points, another state, with opposed spins and no net moment, has a gap that is 0.14 eV wider."]}, "run_times": {"this_property": ["The learned potential PET-OMat, first guess at the structure, which DFT may not use (12 atoms): 7 s on 4 vCPUs (Intel Xeon).", "The learned potential PET-OMat, screening and relaxations of candidate slabs, 3 runs (at most 96 atoms): from 34 s (1 face) to 5.3 min (17 faces) on 16 vCPUs (AMD EPYC), summing to 6.5 min.", "r²SCAN+U relaxation in a fixed cell, 9 runs (spin-polarised): from 23 s (12 atoms, 88 k-points, 4 steps) to 9.8 min (96 atoms, 6 k-points, cell with vacuum, 5 steps) on 16 vCPUs (Intel Xeon), summing to 44 min.", "r²SCAN+U single point, 3 runs (12 atoms, spin-polarised): from 34 s (96 k-points) to 52 s (88 k-points) on 4 vCPUs (Intel Xeon), summing to 2.0 min.", "r²SCAN+U single point, 9 runs (spin-polarised, cell with vacuum): from 45 s (60 atoms, 4 k-points) to 4.2 min (48 atoms, 12 k-points) on 16 vCPUs (Intel Xeon), summing to 24 min.", "r²SCAN+U single point with band energies, 3 runs (spin-polarised, cell with vacuum): from 4.0 min (96 atoms, 8 k-points, bands at 17 k-points) to 12 min (72 atoms, 12 k-points, bands at 29 k-points) on 16 vCPUs, summing to 25 min.", "r²SCAN+U single point with band energies, 2 runs (12 atoms, bands at 1 k-point, spin-polarised): 16 s (36 k-points) and 19 s (48 k-points) on 4 vCPUs (Intel Xeon).", "HSE06 single point with band energies (12 atoms, 36 k-points, bands at 6 k-points, spin-polarised): 58 s on 16 vCPUs (Intel Xeon).", "HSE06 single point, 3 runs (spin-polarised, cell with vacuum): from 2.9 h (60 atoms, 4 k-points) to 4.7 h (48 atoms, 6 k-points) on 16 vCPUs (Intel Xeon), summing to 12 h.", "Together these used 216 vCPU-hours.", "These runs were for 3 cuts of its faces together."]}}